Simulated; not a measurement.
{"property": "binding energies and charge levels of a defect pair", "host": "monoclinic ZrO₂", "formula": "ZrO2", "space_group": "P2_1/c", "defect": "Hf on a site of Zr next to Hf on a site of Zr", "symbol": "Hf_Zr–Hf_Zr", "method": "The defects' values and the gaps are calculated by DFT, and not measured. The main ones are the hybrid HSE06's, with PBE0's and r²SCAN's beside them where those were obtained. The program is the DFT code, a plane-wave PAW code, at 420 eV, with one mean-value k-point in each supercell. In every functional the cell is held at r²SCAN's lattice, and the host's sites and the distances between them are r²SCAN's. At each charge r²SCAN relaxed many starts in the small cell (sites, bonds made or broken, spins and random moves), and the best of those in the main cell. HSE06 then relaxed the best few at the charges that might be stable, with further starts where a carrier might settle on one atom. PBE0, whose gap is wider, relaxed HSE06's lowest states again. Charged cells have Kumagai and Oba's correction (Phys. Rev. B 89, 195205), by our own code, with the static permittivity. Band edges are the perfect crystal's in the same functional, a hybrid's from a coarse mesh plus r²SCAN's change to a fine one, and they aren't shifted to the measured gap. As a check of the size, r²SCAN's lowest structures were relaxed again in the large cell. There is no spin–orbit coupling, dispersion term or vibrational energy. Each run's spin is collinear and fixed. Open shells with no net spin were tried only on dangling bonds in a covalent crystal, or where some moments had turned over by themselves. Holes on separate anions were mostly tried only with parallel spins, so their net spin is undecided.", "known_error": "Against 60 measured levels of pairs, most of them in Si and none a deep one in an oxide, this method's HSE06 missed by 0.09 eV on average and by at most 0.42, so close levels or spins may be in the wrong order, and 14 of the 60 came out metastable or at or beyond a band's edge. Against 18 measured binding energies HSE06 missed by 0.21 eV on average and by at most 0.74, nearly always binding too strongly. Other functionals' values weren't checked against measurements. Levels in wide-gap oxides and nitrides are probably less sure, since they move with the share of exact exchange. The large cell moved about 95% of r²SCAN's levels and bindings by 0.09 eV or less, though it tends to move a layered host's further. Searching 61 defects again, with three times the random moves, found a lower state in HSE06 for 5 of them, by 0.2 to 0.5 eV, and at 7 of 183 stable charges.", "definitions": "The two parts are nearest neighbours of their kinds of site, and an interstitial lies beside its partner or on an atom beside it. A binding energy is the separate parts' energy less the pair's, so it's positive where they attract. At a fixed charge the parts share it in the cheapest way that their counted states allow, which may leave a hole (h⁺) or an electron (e⁻) to the crystal. At a given Fermi level each has its own stable charge, and electrons come and go at that level. A neutral defect is the lowest of its neutral state and its charged ones with their carriers given to the crystal, at the band's edge or self-trapped. Each charge has the lowest sites, shape and spin that were found for it, so a level may join states on unlike sites. Levels are thermodynamic. Stable charges, structures and unlabelled values are HSE06's. A level at or just beyond an edge is of a localised state, and may lie inside the real gap, above all where HSE06's is too narrow. Another functional's values are for the same charges, from its own valence band, and may lie outside its own gap. They're left out where no such state was obtained in it, or its lowest isn't counted. A state isn't counted if a carrier has over 30% of its weight spread on the far half of the atoms, so shallow, hydrogen-like levels are missing, and such a donor or acceptor shows as charged across the gap. Nor is one in which the host breaks down at an extreme charge, by joining its anions with more holes than the parts bring or by further atoms leaving their sites, though most that have a milder charge's shape do count, as do most pairs with v_O at +2. Such states weren't searched in full. A state's energy is its cell's less the perfect cell's, with its electrons exchanged at the valence band's top and no reservoir for its atoms. Its nearest atoms are in Å from its middle. An atom's moment is the spin in its share of the cell, which can be a neighbour's dangling bond's. A small v is a vacancy.", "band_gap_eV": {"HSE06": 5.21, "PBE0": 5.97, "r2SCAN": 4.16}, "binding_energies": {"at_fixed_charge": [{"reaction": "Hf_Zr(0) + Hf_Zr(0) → Hf_Zr–Hf_Zr(0)", "binding_eV": {"HSE06": 0.0, "PBE0": 0.0, "r2SCAN": 0.0, "r2SCAN_in_the_large_cell": 0.0}}], "by_fermi_level_in_HSE06": [{"fermi_level": "the host's own trapped hole's", "reaction": "Hf_Zr(0) + Hf_Zr(0) → Hf_Zr–Hf_Zr(0)", "binding_eV": {"HSE06": 0.0}}, {"fermi_level": "mid-gap", "reaction": "Hf_Zr(0) + Hf_Zr(0) → Hf_Zr–Hf_Zr(0)", "binding_eV": {"HSE06": 0.0}}, {"fermi_level": "the conduction band's bottom", "reaction": "Hf_Zr(0) + Hf_Zr(0) → Hf_Zr–Hf_Zr(0)", "binding_eV": {"HSE06": 0.0}}], "between_neutral_defects_in_HSE06": {"binding_eV": {"HSE06": 0.0}, "with_their_carriers_in_the_crystal": []}, "further_apart_in_r2SCAN": {"charge": 0, "about": "Some pairings beyond nearest neighbours, on the nearest pair's kinds of site, each relaxed once at its spin, with no search. A negative energy means that it's bound more strongly.", "pairings": [{"sites_apart_Å": 4.56, "energy_above_the_nearest_pair_eV": {"r2SCAN": 0.0}}]}}, "stable_charges_in_HSE06": [0], "charge_transition_levels": [], "parts_alone": {"Hf_Zr": {"stable_charges_in_HSE06": [0], "charge_transition_levels": []}}, "states": [{"method": "HSE06", "charge": 0, "stable_for_fermi_levels_eV": [0.0, 5.21], "net_spin_μB": 0, "structure": "One Hf lies on a 7-fold site of Zr, with 7 O at 2.05 to 2.26 Å. One Hf lies on a 7-fold site of Zr, with 7 O at 2.05 to 2.26 Å. Those two atoms are 3.58 Å apart.", "energy_eV": {"HSE06": -23071.325}, "of_which_Kumagai_Oba_correction_eV": 0, "nearest_atoms": ["Hf 0.90 0.22 1.53", "Hf -0.90 -0.22 -1.53", "O 2.10 1.71 0.79", "O -2.10 -1.71 -0.79", "O 2.61 -0.90 1.83", "O -2.61 0.90 -1.83", "O -1.67 -0.89 -3.41", "O 1.67 0.90 3.41", "O 0.23 -1.26 0.12", "O -0.23 1.26 -0.12", "O 0.65 -1.34 -2.50", "O -0.65 1.34 2.50", "O 0.20 1.33 -2.75", "O -0.20 -1.33 2.75"]}], "search": {"charges_tried": [-2, -1, 0, 1], "r2SCAN_relaxations_in_the_small_cell": 166, "r2SCAN_relaxations_in_the_main_cell": 8, "HSE06_relaxations": 9}, "host_crystal": {"lattice": "relaxed in r²SCAN", "primitive_cell_Å": ["5.1540 0.0000 -0.0098", "0.0000 5.2256 0.0000", "-0.8618 0.0000 5.2606"], "atoms_Å": ["Zr 0.9036 0.2201 1.5249", "Zr 3.3885 5.0055 3.7259", "Zr 3.8195 2.8328 1.0956", "Zr 0.4727 2.3927 4.1552", "O -0.1904 3.8812 2.7459", "O 4.4826 1.3444 2.5049", "O 4.0516 1.2684 5.1352", "O 0.2405 3.9572 0.1156", "O 1.6574 0.8734 3.4432", "O 2.6348 4.3522 1.8076", "O 2.2039 3.4861 4.4379", "O 2.0883 1.7394 0.8129"], "static_permittivity_in_r2SCAN_xx_yy_zz": [22.5, 21.0, 16.8], "supercells": {"small": {"atoms": 72, "nearest_image_Å": 9.6}, "main": {"atoms": 144, "nearest_image_Å": 12.5, "matrix": [[-1, -2, -1], [1, -2, 1], [-2, 1, 1]], "k_point": [0.23, -0.23, 0.208]}, "large": {"atoms": 288, "nearest_image_Å": 16}}}, "notes_on_the_results": {"notes_with_values_in_HSE06_unless_they_name_another_method": ["In HSE06 the host traps a hole by itself, 0.17 eV from the band's edge, so a further one that a defect holds no more than 0.05 eV deeper isn't counted."]}, "run_times": ["search of many r²SCAN relaxations, four at a time, in the small cell, 5 runs (72 atoms): 589 to 1,017 s each on 16 vCPUs (AMD EPYC).", "r²SCAN relaxation, in the main cell, 10 runs: 35 to 153 s each on 8 vCPUs (AMD EPYC).", "HSE06 band edges, in the primitive cell (12 atoms): 15 s on 32 vCPUs (AMD EPYC).", "r²SCAN band edges, in the primitive cell, 2 runs (12 atoms): 4 to 33 s each on 32 vCPUs (AMD EPYC).", "HSE06 relaxation, in the main cell, 10 runs: 6 to 23 s each on one H100.", "r²SCAN relaxation, in the large cell, 2 runs: 4 to 5 s each on one H100.", "PBE0 relaxation, in the main cell, 4 runs: 5 to 18 s each on one H100.", "PBE0 band edges, in the primitive cell (12 atoms): 13 s on 32 vCPUs (AMD EPYC)."]}